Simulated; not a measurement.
{"formula": "ThZnAsN", "space_group": "R-3m", "property": "electric field gradients and quadrupole couplings", "method": {"name": "r²SCAN", "program": "dft", "known_error": "In our tests on 74 crystals, 83 quadrupole couplings of various elements lay typically 10% from the measured ones, and within 25% four times in five, though small ones can be far off."}, "notes": ["The gradients are for atoms at rest. Vzz is the tensor's principal value of largest size. A coupling is the size of eQVzz/h, for the isotope's tabulated quadrupole moment Q (Stone, IAEA, INDC(NDS)-0833, 2021).", "Spin–orbit coupling is left out, which can move the gradients at and beside Th. In our tests it moved some heavy elements' by next to nothing, and Bi's in Bi₂Se₃ by over half.", "We haven't compared a gradient at Th with measurement, so the known error doesn't cover it."], "structure": {"cell": {"a": 4.067, "c": 32.103}, "sites": [["Th", "6c", 0, 0, 0.1215], ["Zn", "6c", 0, 0, 0.3045], ["As", "6c", 0, 0, 0.3862], ["N", "6c", 0, 0, 0.1946]], "relaxed_in": "r²SCAN", "starting_structure": "a calculated one, made by putting other elements into a structure from the Materials Project or the Crystallography Open Database and relaxing it with the learned potential PET-OMat"}, "values": {"sites": {"Th": {"Vzz_1e21_V_per_m2": 11.4, "asymmetry": 0.0, "isotope": "229Th", "quadrupole_coupling_size_MHz": 861, "highest_NQR_line_MHz": 258}, "Zn": {"Vzz_1e21_V_per_m2": 2.67, "asymmetry": 0.0, "isotope": "67Zn", "quadrupole_coupling_size_MHz": 7.88, "highest_NQR_line_MHz": 2.36}, "As": {"Vzz_1e21_V_per_m2": 1.12, "asymmetry": 0.0, "Vzz_axis": "along c (towards a neighbouring Zn)", "isotope": "75As", "quadrupole_coupling_size_MHz": 8.46, "highest_NQR_line_MHz": 4.23}, "N": {"Vzz_1e21_V_per_m2": -0.76, "asymmetry": 0.0, "isotope": "14N", "quadrupole_coupling_size_MHz": 0.376, "highest_NQR_line_MHz": 0.282}}}, "ground_state": {"method": "r²SCAN", "program": "dft", "energy_above_hull_meV_per_atom": 0, "magnetic_order": "none"}, "notes_on_the_results": {"notes": ["By Löwdin's projections, As's p orbital along the axis of Vzz holds 1.48 electrons, and the two across it 1.50 each on average. These counts move charge from anions to cations, so they compare only between sites with like neighbours, and to about 0.03 electron. In our tests an imbalance of under 0.2 electron followed the gradient poorly.", "The remaining notes are on the crystal's structure and ground state.", "At its size, the gap in r²SCAN is typically 20 to 40% too narrow, by our tests, and can be under half the real one."]}, "run_times": {"this_property": ["r²SCAN single point with electric field gradients (8 atoms, 338 k-points): 17 s on 4 vCPUs (Intel Xeon).", "r²SCAN single point (8 atoms, 338 k-points): 21 s on 4 vCPUs (Intel Xeon).", "Together these used 2.5 vCPU-minutes."]}}